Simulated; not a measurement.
{"formula": "CsAgNiCl6", "space_group": "P312", "property": "band gap", "method": {"name": "HSE06, without phonons or spin–orbit coupling", "program": "dft", "known_error": "In our tests on 44 magnetic insulators of 3d metals, HSE06 missed the measured gap, mostly an edge of absorption, by 0.7 eV on average, and was usually too wide."}, "notes": ["Whether the gap is direct is judged in the zone of the magnetic cell, which is twice as large as the crystal's primitive cell and folds its bands.", "The remaining notes are on the crystal's structure and ground state.", "r²SCAN+U+rVV10 can choose the wrong magnetic order, or give one to a crystal that really has none."], "values": {"band_gap_eV": 1.41, "gap_type": "direct", "least_direct_gap_eV": 1.41, "sizes_of_the_largest_moments_within_atomic_spheres_μB": {"Ni": 1.69, "Ag": 0.63, "Cl": 0.23}}, "structure": {"cell": {"a": 6.307, "c": 7.833}, "sites": [["Cs", "1a", 0, 0, 0], ["Ag", "1d", "1/3", "2/3", 0.5], ["Ni", "1f", "2/3", "1/3", 0.5], ["Cl", "6l", 0.3711, 0.012, 0.6781]], "relaxed_in": "r²SCAN+U+rVV10 (U = 2.4 eV on Ni)", "starting_structure": "a calculated one from the Alexandria database"}, "ground_state": {"method": "r²SCAN+U+rVV10", "program": "dft", "energy_above_hull_meV_per_atom": 113, "band_gap_eV": 0.61, "magnetic_order": "antiferromagnetic"}, "run_times": {"this_property": ["HSE06 single point with band energies (18 atoms, 12 k-points, bands at 3 k-points, spin-polarised): 2.3 min on 16 vCPUs (Intel Xeon)."]}}